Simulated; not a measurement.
{"conductor": "Cu (fcc)", "boundary": "Σ13 (510)[001] symmetric tilt boundary", "disorientation_deg": 22.6, "guest": "C", "series": ["The resistance that guests add to the Σ13 (510)[001] symmetric tilt boundary of Cu (fcc)", "The resistance that C adds to conductors' grain boundaries"], "method": "Landauer transmission at zero bias between two semi-infinite perfect crystals, from plane-wave PAW DFT in our DFT code, in r²SCAN, PBEsol and LAK (the meta-GGA of Lebeda, Aschebrock and Kümmel), all on one structure. The junction's potential comes from a slab of 139 atoms, with about 15 Å or more of each crystal, k-points that span 38 Å or more, a Gaussian smearing of 0.1 eV and no search for lower electronic states. Each crystal's potential comes from a bulk run of its own. The plane waves fade out smoothly around 450 eV in r²SCAN, 390 eV in PBEsol and 570 eV in LAK. The conductance per area, G, is averaged over the electrons' energies at 300 K, with the atoms at rest, and is summed over 631 inequivalent k-points in r²SCAN, which the program refined. With G₁ and G₂ the perfect crystals' ballistic conductances, the specific resistance is 1/G − (1/G₁ + 1/G₂)/2, a formula that takes the arriving electrons' directions to be randomised. 1 fΩ m² is 10⁻¹⁵ Ω m². Those sizes and methods are of the cell with 3.07 guests per nm². The clean boundary has the same cutoffs, in its own repeat.", "structure_found_by": "The clean boundary is flat, ordered and at 0 K. 1,031 trials on interatomic potentials, ranked by the learned potential PET-MAD, proposed its forms. r²SCAN relaxed the best in a periodic bicrystal, whose boundaries are about 12 Å apart, and this is the lowest that ended soundly, or the simplest that ties with it. It was then set between two perfect crystals at r²SCAN's lattice, which were held at the offset of that bicrystal's grains, and r²SCAN relaxed the 18 Å between them again, in a slab with about 7 Å or more of each. At 1.02 guests per nm², a learned potential proposed the guest's sites, r²SCAN relaxed 7 of them, and the lowest sound one was taken. Each denser cell starts from that site in a smaller repeat, with no new search, so it needn't be the lowest form at its coverage, and whether it would form wasn't calculated. Every cell was relaxed as a bicrystal with guests at one of its two boundaries, whose grains could part and slide, and then between perfect crystals as the clean one was. The guests are an ordered array, and not a random one. The dilute guest had no moment over 0.1 μB, so no cell has spin.", "tests": "On 15 ordered grain boundaries in 11 conductors, 25 Å of each crystal in the slab changed the resistance by at most 0.5%. Relaxing a region about 10 Å thicker around each of those boundaries changed its resistance by at most 2%. As a second code, SIESTA with TBtrans repeated 200 of our smaller ordered boundaries in PBEsol, on the same structures and by the same formula. Of those, 95 had a guest, and 183 were drawn at random. It gave no result on 2 more. Our DFT code's whole resistance differed from SIESTA's by a median 1.3%, and by at most 20%. In seven null tests, in which the guest was the host's own atom in a shaken supercell, the resistance came within 1.5% of the clean boundary's, and our margin for a real change is twice that. Without the refined run, what the guests add in the main method moved by a median 0.2% of the clean boundary's resistance, and by at most 3%, in 51 cells of 19 cases. A null test at copper's coherent twin was then 3.6% off, so without that run the margin is 7% at a boundary that reflects under a tenth.", "lab_check": "We found no usable measurement of what a known amount of an impurity adds to a boundary's resistance. On elemental metals' clean boundaries this method missed its lab check, as in earlier studies, since real polycrystals resisted up to several times as much.", "the_dilute_site": {"about": "In r²SCAN, PBEsol and RPBE, on r²SCAN's structures, scaled to each method's lattice, at a fixed length and at 0 K. A negative energy favours the boundary over the guest's lowest site in the bulk. In 20 tests, twice the area moved such an energy by about 0.04 eV on average (3 to 6% of the mean size), and by 0.2 eV at most. The lab check above isn't of these energies.", "sort": "an added atom", "distance_from_the_boundary's_plane_A": 0.11, "segregation_energy_eV": {"r²SCAN": -1.01, "PBEsol": -0.98, "RPBE": -0.75}}, "by_coverage": [{"guests_per_nm2": 1.02, "guests'_spacing_along_their_rows_and_between_those_A": [9.1, 10.8], "doubts": ["Some of these results are doubtful; see the notes after them."], "results": {"r²SCAN": {"specific_resistance_fOhm_m2": 0.242, "conductance_per_fOhm_m2": 0.8871, "perfect_crystal's_ballistic_conductance_per_fOhm_m2": 1.13, "percent_of_channels_reflected": 21.5, "program's_estimate_of_the_k_sum's_error_in_the_conductance_percent": 0.5}, "PBEsol": {"specific_resistance_fOhm_m2": 0.237, "conductance_per_fOhm_m2": 0.8927, "perfect_crystal's_ballistic_conductance_per_fOhm_m2": 1.13, "percent_of_channels_reflected": 21.1, "program's_estimate_of_the_k_sum's_error_in_the_conductance_percent": 0.6}, "LAK": {"specific_resistance_fOhm_m2": 0.251, "conductance_per_fOhm_m2": 0.878, "perfect_crystal's_ballistic_conductance_per_fOhm_m2": 1.13, "percent_of_channels_reflected": 22.1, "program's_estimate_of_the_k_sum's_error_in_the_conductance_percent": 0.5}}, "clean_boundary's_specific_resistance_fOhm_m2": {"r²SCAN": 0.112, "PBEsol": 0.111, "LAK": 0.115}, "added_resistance_fOhm_m2": {"r²SCAN": 0.13, "PBEsol": 0.125, "LAK": 0.136}, "added_as_percent_of_the_clean": {"r²SCAN": 116, "PBEsol": 113, "LAK": 118}, "agreement": "All 3 methods with a value have it raise the resistance, by 113% to 118%.", "in_r²SCAN": {"guest's_neighbours_within_1.25_times_its_shortest_bonds_A": {"Cu": [1.95, 1.95, 1.97, 1.97, 2.01, 2.12]}, "widening_over_the_clean_boundary_A": 0.03, "grains'_slide_from_the_start_A": 0.02, "largest_change_in_a_distance_under_3.5_A_from_the_start_A": 0.05, "guest's_Bader_charge_e": -1.04}, "notes_on_the_results": {"doubts": ["In r²SCAN and PBEsol and LAK this cell or the clean one lacks the second, refined self-consistent run, so their difference is less sure."]}}, {"guests_per_nm2": 3.07, "guests'_spacing_along_their_rows_and_between_those_A": [3.6, 9.1], "doubts": ["Some of these results are doubtful; see the notes after them."], "results": {"r²SCAN": {"specific_resistance_fOhm_m2": 0.424, "conductance_per_fOhm_m2": 0.7642, "perfect_crystal's_ballistic_conductance_per_fOhm_m2": 1.13, "percent_of_channels_reflected": 32.4, "program's_estimate_of_the_k_sum's_error_in_the_conductance_percent": 0.4}, "PBEsol": {"specific_resistance_fOhm_m2": 0.415, "conductance_per_fOhm_m2": 0.7708, "perfect_crystal's_ballistic_conductance_per_fOhm_m2": 1.13, "percent_of_channels_reflected": 32.0, "program's_estimate_of_the_k_sum's_error_in_the_conductance_percent": 0.4}, "LAK": {"specific_resistance_fOhm_m2": 0.44, "conductance_per_fOhm_m2": 0.7532, "perfect_crystal's_ballistic_conductance_per_fOhm_m2": 1.13, "percent_of_channels_reflected": 33.1, "program's_estimate_of_the_k_sum's_error_in_the_conductance_percent": 0.4}}, "clean_boundary's_specific_resistance_fOhm_m2": {"r²SCAN": 0.112, "PBEsol": 0.111, "LAK": 0.115}, "added_resistance_fOhm_m2": {"r²SCAN": 0.311, "PBEsol": 0.303, "LAK": 0.325}, "added_as_percent_of_the_clean": {"r²SCAN": 278, "PBEsol": 272, "LAK": 282}, "agreement": "All 3 methods with a value have it raise the resistance, by 272% to 282%.", "in_r²SCAN": {"guest's_neighbours_within_1.25_times_its_shortest_bonds_A": {"Cu": [1.84, 1.84, 1.96, 2.0, 2.03, 2.13]}, "widening_over_the_clean_boundary_A": 0.09, "grains'_slide_from_the_start_A": 0.09, "largest_change_in_a_distance_under_3.5_A_from_the_start_A": 0.18, "guest's_Bader_charge_e": -1.08}, "notes_on_the_results": {"doubts": ["In r²SCAN and PBEsol and LAK this cell or the clean one lacks the second, refined self-consistent run, so their difference is less sure."]}}], "the_boundary": {"about": "In r²SCAN, for the clean boundary in the periodic bicrystal. A bond joins atoms within 3.05 Å. An atom is disturbed if its neighbours lie, as a root mean square, over a tenth of the shortest bond from their places in either grain.", "lattice_constants_A": [3.576, 3.576, 3.576], "energy_J_m2": 0.942, "excess_volume_A3_per_A2": 0.22, "repeat's_area_A2": 32.6, "the_boundary's_plane_is": "a mirror", "disturbed_atoms_per_nm2": 30.7, "net_bonds_missing_per_nm2": 6.1, "shortest_distances_A": {"bicrystal": {"Cu–Cu": 2.31}, "bulk": {"Cu–Cu": 2.53}}}, "structure_at_3.07_guests_per_nm2": {"guest's_place_among_the_atoms_between_counted_from_0": 28, "repeat_in_the_plane_A": [[3.5757, 0.0, 0.0], [0.0, 9.1162, 0.0]], "lower_crystal": {"fills_the_heights_below_A": 2.923, "vectors_A": [[-3.5757, 0.0, 0.0], [0.0, -9.1162, 0.0], [1.7878, -1.7531, 0.3506]], "atoms_A": [["Cu", 2.684, 5.436, 5.904]]}, "atoms_between_A": [["Cu", 2.684, 1.228, 3.099], ["Cu", 0.896, 8.589, 3.456], ["Cu", 2.684, 6.836, 3.808], ["Cu", 0.896, 5.091, 4.154], ["Cu", 2.684, 3.34, 4.494], ["Cu", 0.896, 1.582, 4.847], ["Cu", 2.684, 8.938, 5.204], ["Cu", 0.896, 7.183, 5.573], ["Cu", 2.684, 5.43, 5.924], ["Cu", 0.896, 3.688, 6.25], ["Cu", 2.684, 1.946, 6.584], ["Cu", 0.896, 0.197, 6.949], ["Cu", 2.684, 7.539, 7.314], ["Cu", 0.896, 5.753, 7.69], ["Cu", 2.684, 4.011, 8.041], ["Cu", 0.896, 2.323, 8.36], ["Cu", 2.684, 0.585, 8.676], ["Cu", 0.896, 7.901, 9.024], ["Cu", 2.684, 6.073, 9.397], ["Cu", 0.896, 4.323, 9.879], ["Cu", 2.684, 2.68, 10.216], ["Cu", 0.896, 0.98, 10.403], ["Cu", 2.684, 8.222, 10.674], ["Cu", 0.896, 6.442, 11.05], ["Cu", 2.684, 4.744, 11.979], ["Cu", 0.896, 2.921, 12.194], ["Cu", 2.684, 1.174, 12.198], ["Cu", 0.896, 8.574, 12.217], ["C", 0.896, 4.907, 12.382], ["Cu", 0.896, 6.548, 13.46], ["Cu", 2.684, 8.316, 13.792], ["Cu", 0.896, 1.03, 14.013], ["Cu", 2.684, 2.715, 14.178], ["Cu", 0.896, 4.385, 14.448], ["Cu", 2.684, 6.178, 15.096], ["Cu", 0.896, 7.999, 15.448], ["Cu", 2.684, 0.678, 15.771], ["Cu", 0.896, 2.416, 16.039], ["Cu", 2.684, 4.081, 16.358], ["Cu", 0.896, 5.818, 16.739], ["Cu", 2.684, 7.636, 17.147], ["Cu", 0.896, 0.3, 17.498], ["Cu", 2.684, 2.041, 17.847], ["Cu", 0.896, 3.767, 18.174], ["Cu", 2.684, 5.508, 18.499], ["Cu", 0.896, 7.268, 18.862], ["Cu", 2.684, 9.032, 19.242], ["Cu", 0.896, 1.675, 19.592], ["Cu", 2.684, 3.428, 19.941], ["Cu", 0.896, 5.176, 20.275], ["Cu", 2.684, 6.92, 20.624], ["Cu", 0.896, 8.676, 20.98], ["Cu", 2.684, 1.318, 21.34]], "upper_crystal": {"fills_the_heights_above_A": 21.512, "vectors_A": [[3.5757, 0.0, 0.0], [0.0, 9.1162, 0.0], [-1.7878, 1.7531, 0.3506]], "atoms_A": [["Cu", 2.684, 5.524, 18.531]]}}, "run_times": ["r²SCAN relaxation between two leads, in our DFT code (92 atoms): 11 s on one H200.", "r²SCAN relaxation of a bicrystal and its third vector, in our DFT code, 2 runs (204 to 205 atoms): 11 to 17 s each on one H100.", "r²SCAN relaxation between two leads, in our DFT code, 2 runs (93 to 277 atoms): 16 to 33 s each on one H100.", "r²SCAN transmission in our DFT code, 3 runs (138 to 415 atoms): 133 to 659 s each on one H100.", "PBEsol transmission in our DFT code, 2 runs (139 to 415 atoms): 121 to 577 s each on one H100.", "LAK transmission in our DFT code, 3 runs (138 to 415 atoms): 120 to 744 s each on one H100.", "PBEsol transmission in our DFT code (138 atoms): 1,409 s on 32 vCPUs (Intel Xeon).", "r²SCAN relaxation of a bicrystal and its third vector, in our DFT code, 2 runs (68 to 69 atoms): 42 to 204 s each on 16 vCPUs (Intel Xeon, Intel Xeon 6975P-C)."]}